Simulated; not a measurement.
{"material": "amorphous Si₆₇H₃₃ at 1.923 g/cm³", "family": "covalent amorphous films", "design": {"base": "Si", "second": "H", "second_percent": 33, "third": null, "third_percent": 0, "fourth": null, "fourth_percent": 0, "packing": 89}, "nominal_atomic_percent": {"H": 33.0, "Si": 67.0}, "method": "Learned potentials (NEPs) cooled 6 melts of about 129 atoms (starting temperature 2100 to 2400 K) at 4.7 to 300 K/ps, at the design's density. Of several coolings of each, the amorphous one of lowest energy was annealed by the learned potential PET-MAD. The amorphous ones were 6 from NEP89. r²SCAN+rVV10 then relaxed each glass's atoms at 0 K. Springs hindered gas molecules from forming while it was hot, and where there is Si they also hinder any O from bonding to C or H. The density is an input. So fast a quench leaves far more dangling bonds than a real film has, and the composition may really crystallise or unmix. VASP then calculated the cells in r²SCAN+rVV10 at one k-point, without spin. A cell counts as relaxed if no force is over 0.15 eV/Å. A learned potential proposes how the ions follow a strain or a field, and directions in which it slides are pinned. That can leave one cell's modulus a fifth too high. The moduli are Voigt's averages, an upper bound. Neighbours are counted within 0.4 Å of the sum of their covalent radii but not across four-membered rings, and their means are over the atoms other than hydrogen. The mean bond length averages each kind of bond's median, and leaves out bonds to hydrogen. The formation energy is from the elements' crystals and molecules, whose runs had their own cutoff and k-meshes, with no correction. The electrons' responses are plain r²SCAN's. The spectrum is of independent electrons on a finer mesh, with the empty bands raised by HSE06's shift. The index is at 633 nm, from ε∞ in a finite field, with that spectrum's dispersion. A defect's absorption can pull a cell's index below √ε∞.", "check_against_measurements": {"summary": "Against measurements on deposited films, at their measured densities, this method's mean error, and its root-mean-square error in a change, were: Young's modulus 15% high and 31% (9 cases, and 4 with no value); index 31% high and 76% (10 cases, and 7 with no value); dielectric constant κ 4% low and 23% (13 cases, and 1 with no value). Over amorphous materials of all sorts, they were 1% high and 2% for 50 bond lengths, and 1% high and 13% for 53 coordination numbers. The index did no better than predicting no change. No formation energy or thermal conductivity was compared.", "properties": {"Young's modulus": {"bar": "missed, with an error in a change of 31%, against a bar of 22% and 143% for predicting no change", "least_change_taken_as_resolved": "37%"}, "dielectric constant κ": {"bar": "missed, with an error in a change of 23%, against a bar of 15% and 40% for predicting no change", "least_change_taken_as_resolved": "27%"}, "mean bond length": {"bar": "missed, with an error in a change of 2.7% among films, against a bar of 2% and 22% for predicting no change", "least_change_taken_as_resolved": "4%"}, "mean coordination number": {"bar": "missed, with an error in a change of 13% (15% among films), against a bar of 10% and 69% for predicting no change", "least_change_taken_as_resolved": "17%"}}, "failed": {"refractive index": "an error in a change of 76%, against a bar of 3.5% and 18% for predicting no change"}}, "density_g_per_cm3": {"mean": 1.923, "standard_error": 0.0, "cells": 6}, "youngs_modulus_gpa": {"mean": 64.742, "standard_error": 1.287, "cells": 6}, "mean_coordination": {"mean": 4.0, "standard_error": 0.008, "cells": 6}, "mean_bond_length_angstrom": {"mean": 2.352, "standard_error": 0.002, "cells": 6}, "formation_energy_ev_per_atom": {"mean": 0.196, "standard_error": 0.004, "cells": 6}, "pressure_gpa": {"mean": 0.516, "standard_error": 0.187, "cells": 6}, "reuss_lower_bound_on_youngs_modulus_gpa": 61.702, "neighbours": {"H": {"Si": {"number": 1.008, "median_distance_angstrom": 1.493}}, "Si": {"H": {"number": 0.496, "median_distance_angstrom": 1.493}, "Si": {"number": 3.504, "median_distance_angstrom": 2.352}}}, "notes_on_the_results": {"remarks": ["Cell 1 gave no response to a field. Its gap in r²SCAN is under 0.25 eV, which is too narrow for a finite field.", "Cell 3 gave no response to a field. Its gap in r²SCAN is under 0.25 eV, which is too narrow for a finite field.", "Cell 4 gave no response to a field. Its ε∞ was very uneven or far too large, as a level in the gap can make it, and is left out.", "HSE06's highest filled and lowest empty levels at Γ, which may be a defect's, lie 0.43, 0.94, 0.41, 0.55 eV apart in the cells. It puts the six levels on each side of the gap 0.38 eV further apart, on average, than r²SCAN does."]}, "run_times": ["melt and quenches on learned NEPs in LAMMPS, and an anneal on PET-MAD-S 1.6, 6 runs (128 to 132 atoms): 3,082 to 5,612 s each on 4 vCPUs (AMD EPYC, Intel Xeon).", "r²SCAN+rVV10 relaxation in VASP, 6 runs (128 to 132 atoms): 318 to 995 s each on 16 vCPUs (AMD EPYC, Intel Xeon).", "r²SCAN response to a field in VASP, with no result, 2 runs: 39 to 63 s each on 16 vCPUs (Intel Xeon).", "r²SCAN+rVV10 elastic constants in VASP, 6 runs (128 to 132 atoms): 532 to 954 s each on 16 vCPUs (AMD EPYC, Intel Xeon).", "HSE06 levels in VASP, 4 runs (128 to 132 atoms): 64 to 114 s each on 16 vCPUs (AMD EPYC, Intel Xeon).", "r²SCAN optical spectrum in VASP, 4 runs (128 to 132 atoms): 287 to 636 s each on 16 vCPUs (AMD EPYC).", "r²SCAN response to a field in VASP, 2 runs (128 to 132 atoms): 1,440 to 1,576 s each on 16 vCPUs (AMD EPYC).", "r²SCAN+rVV10 force constants in VASP, 2 runs (128 to 132 atoms): 620 to 647 s each on 16 vCPUs (AMD EPYC)."]}